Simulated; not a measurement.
{"formula": "AgBiW2O8", "space_group": "C2/m", "property": "Bader charges", "method": {"name": "r²SCAN, with Bader's analysis of the density", "program": "our DFT code", "known_error": "In our tests on over 100 crystals, our DFT code's and VASP's mean charges of an element differed by 0.01 e in the median, and by about 0.3 e at most, in perchlorates, where our DFT code's match a calculation with all the electrons."}, "notes": ["Sites are numbered by element in the order of the structure's list, and are given only where an element's atoms differ by 0.05 e or more.", "A Bader charge is not an oxidation state: in a salt it's usually smaller, and in an alloy it also counts how the atoms share the space.", "Our own script averages the atoms' charges, and gives any maximum of the density on a bond between two like atoms of a non-metal or metalloid to those atoms.", "The values leave out spin–orbit coupling.", "The remaining notes are on the crystal's structure and ground state.", "r²SCAN puts Cu's and Ag's filled d levels too high, so such a compound's gap is typically 0.8 to 1.5 eV too narrow, and can close.", "With spin–orbit coupling a gap in r²SCAN is usually too narrow, so it needn't be nearer the real one than the gap without."], "values": {"mean_charges_e": {"Ag": 0.76, "Bi": 2.16, "W": 3.07, "O": -1.13}, "charges_of_unlike_sites_e": {"O1": -1.08, "O2": -1.25, "O3": -1.06, "O4": -1.1, "O5": -1.2}, "mean_basin_volumes_Å3": {"Ag": 19.5, "Bi": 16.6, "W": 9.0, "O": 13.3}}, "structure": {"cell": {"a": 10.181, "b": 11.058, "c": 7.271, "beta": 128.21}, "sites": [["Ag", "4i", 0.1973, 0, 0.5128], ["Bi", "4g", 0, 0.2147, 0], ["W", "4h", 0, 0.3412, 0.5], ["W", "4i", 0.2838, 0, 0.0199], ["O", "4i", 0.0596, 0, 0.8402], ["O", "4i", 0.4798, 0, 0.66], ["O", "8j", 0.0547, 0.2437, 0.3631], ["O", "8j", 0.1732, 0.3752, 0.0956], ["O", "8j", 0.2231, 0.3789, 0.7644]], "relaxed_in": "r²SCAN", "starting_structure": "a calculated one from the Materials Project"}, "ground_state": {"method": "r²SCAN", "program": "our DFT code", "energy_above_hull_meV_per_atom": 0, "magnetic_order": "none"}, "run_times": {"this_property": ["Our DFT code, r²SCAN single point with Bader charges (24 atoms, 5×5×5 k-mesh): 13 s on 16 vCPUs (AMD EPYC)."]}}